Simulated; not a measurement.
{"step": "CCHCHC* → 2 CHC*", "face": "Ru(10-11)", "about": "Part of a network of reactions for the thermal atomic layer deposition of Ru on itself. The slab was cut from the crystal at rev-vdW-DF2's lattice (a = 2.711, c = 4.276 Å), and is 6.5 Å thick, with its lowest 50% of atoms held. In rev-vdW-DF2 its surface energy is 10% above that of the lowest face that was tried, (0001). In rev-vdW-DF2's tests of this slab with Cl, CO and an adatom, a finer k-mesh than the energies' moved an energy of adsorption by up to 0.02 eV (1.0%), a wider cell (where the site was the same) by 0.008 eV (0.4%), and more held layers by 0.09 eV (4.8%), where the percentages are of those energies' mean size.", "method": "Plane-wave PAW DFT in our DFT code. rev-vdW-DF2 made the structures and vibrations, from starts that learned potentials proposed, and r²SCAN+rVV10, optB88-vdW and RPBE are single points on those structures. optB88-vdW is close kin to rev-vdW-DF2, so their agreement shows little, and RPBE has no dispersion, so it binds large fragments too weakly. A star marks what is adsorbed. Each fragment is alone in its cell on a clean face, where a film that grows is crowded and rough. Energies are electronic, with no zero-point energy unless they say so. The slab is Ru56, with its lowest 28 atoms held, in a cell of 0.93 nm² by 22.5 Å, with a dipole correction. Its k-mesh is 2×2 shifted for structures and 3×3 for energies, which are extrapolated from a Gaussian smearing of 0.2 eV. Each energy had a search for lower electronic states. rev-vdW-DF2's also tested for a magnet, and the other methods have spin only where it found one. Wavenumbers are with the slab held still, so by the reduced mass the stretch of a bond to one of its atoms is too low, by up to about half where that atom is much the lighter. Reactants and products are each at their lowest found, and apart, from runs that aren't among those timed here. Atoms count as bonded within 1.22 times the sum of their covalent radii plus 0.1 Å, and hollows of different stacking aren't told apart.", "search": "The learned potential PET-MAD began 18 scans and 40 guesses with the bonds half made, and refined the lowest, which it also tried at 24 other places. Another learned potential climbed from 32 copies of the lowest tops. DFT tried 3 of the lowest paths, and a lower one may exist. Moves between sites and conformers are taken to be faster than the step. One calculator jumped between all these structures, which is the likely cause of any warning on its trajectory's energy.", "known_errors": ["Against 15 barriers of small molecules on Ru, Rh, Ir and NiAl, derived from measurements (three are those of functionals that match molecular beams, one of them RPBE), the mean absolute error was 0.41 eV (46% of the mean size) in rev-vdW-DF2, 0.50 (55%) in r²SCAN+rVV10, 0.35 (39%) in optB88-vdW and 0.16 (18%) in RPBE. On average rev-vdW-DF2 put the 7 from the gas 0.56 eV (77%) too low, the 5 splittings on the surface 0.29 eV (31%) too low and the 3 recombinations 0.28 eV (22%) too high. In rev-vdW-DF2, 29 differences between them of over 0.2 eV (0.87 on average) were 58% off, and 86% had the right sign. So rev-vdW-DF2 missed our pass mark (0.2 eV and 25%, with differences under 50% off and 85% right in sign). RPBE met it. Trends between faces are barely tested. No measured case had a halogen, a precursor or a large ligand, or was on Mo or a silicide.", "A random 162 steps were searched again on PET-MAD alone, about three times as hard and from another seed. In rev-vdW-DF2 its top was over 0.1 eV lower (about 14% of a typical barrier) in 24, and that much higher in 11. Only 10 of the lower ones were converged saddles that lead to the products, and those were at most 0.5 eV lower.", "As a test of the program alone, VASP made r²SCAN+rVV10 single points on the same structures for 1099 steps of smaller fragments without spin. Its barriers differed from our DFT code's by a mean 0.004 eV (0.6% of their mean size), and by at most 0.03."], "outcome": "The top is a saddle that was converged on DFT's forces, with a negative curvature along its mode. DFT relaxations from its two sides gave the structures before and after it. Those could stop at 0.05 eV/Å, so either may be a shelf and no true minimum.", "top_above_the_reactants_eV": {"rev-vdW-DF2": 1.47, "r²SCAN+rVV10": 1.52, "optB88-vdW": 1.5, "RPBE": 1.53, "range": "0.06 eV, 4% of their mean size (0.05 eV without RPBE)"}, "reaction_energy_eV": {"rev-vdW-DF2": 0.2, "r²SCAN+rVV10": 0.11, "optB88-vdW": 0.28, "RPBE": 0.21, "range": "0.17 eV, 85% of their mean size (0.17 eV without RPBE)", "signs": "agree"}, "rates": {"about": "By transition-state theory, at kT/h over the highest in free energy of the top and the two sides, with no tunnelling, diffusion or count of equivalent paths. Where two fragments meet, a constant is per site, and is to be multiplied by both coverages. The adsorbate's atoms vibrate harmonically on a rigid slab, with imaginary modes and those under 50 cm⁻¹ raised to that, which understates the entropy of what is loosely bound.", "°C": [200, 300, 400], "forward": {"rev-vdW-DF2_zero_point_change_to_the_top_eV": -0.13, "rev-vdW-DF2_prefactor_over_the_top_at_300_°C_per_s": "2.2e+13", "log10_rate_constant_per_s": {"rev-vdW-DF2": [-1.1, 1.5, 3.4], "r²SCAN+rVV10": [-1.6, 1.1, 3.0], "optB88-vdW": [-1.4, 1.3, 3.1], "RPBE": [-1.7, 1.0, 2.9], "range": [0.6, 0.5, 0.5], "range_without_RPBE": [0.5, 0.4, 0.4]}}, "backward": {"rev-vdW-DF2_zero_point_change_to_the_top_eV": 0.0, "rev-vdW-DF2_prefactor_over_the_top_at_300_°C_per_s": "5.9e+12", "log10_rate_constant_per_s": {"rev-vdW-DF2": [-0.8, 1.6, 3.3], "r²SCAN+rVV10": [-2.3, 0.4, 2.2], "optB88-vdW": [-0.3, 2.0, 3.6], "RPBE": [-1.3, 1.1, 2.9], "range": [2.0, 1.6, 1.4], "range_without_RPBE": [2.0, 1.6, 1.4]}}}, "in_rev-vdW-DF2": {"apart": {"CCHCHC*": "C to 4 Ru (×2); C to 1 Ru (×2)", "CHC*": "C to 4 Ru; C to 2 Ru"}, "along_the_path": {"before": {"eV_against_the_top_on_the_structures_mesh": -1.46, "parting_C2–C4_Å": 1.43, "bonded": "C to 4 Ru (×2); C to 1 Ru (×2)"}, "top": {"eV_against_the_top_on_the_structures_mesh": 0.0, "parting_C2–C4_Å": 2.02, "bonded": "C to 4 Ru (×2); C to 2 Ru (×2)"}, "after": {"eV_against_the_top_on_the_structures_mesh": -0.9, "parting_C2–C4_Å": 2.94, "bonded": "C to 4 Ru (×2); C to 2 Ru (×2)"}}, "at_the_top": {"bonds_to_the_slab_Å": {"C1–Ru(s)": [2.03, 2.12, 2.22, 2.37], "C2–Ru(s)": [2.1, 2.5], "C4–Ru(s)": [2.1, 2.52], "C6–Ru(s)": [2.04, 2.12, 2.22, 2.35]}, "own_bonds_Å": {"C1–C2": 1.38, "C2–H3": 1.09, "C4–H5": 1.09, "C4–C6": 1.38}, "bader_charge_e": -1.23, "bader_charges_e": {"C1": -0.48, "C2": -0.24, "H3": 0.11, "C4": -0.24, "H5": 0.11, "C6": -0.48}, "work_function_eV": {"clean": 5.2, "with_it": 4.69}, "d_band_centre_of_the_bonded_atoms_when_clean_eV": -1.38, "largest_move_of_a_slab_atom_Å": 0.1, "wavenumbers_cm-1": "596i 188 257 265 353 383 387 439 465 539 618 650 921 944 1250 1292 3102 3106", "structure_Å": "C1 0.00 0.00 0.95; C2 1.13 0.44 1.60; H3 1.66 0.17 2.52; C4 1.13 2.46 1.61; H5 1.65 2.73 2.52; C6 0.00 2.90 0.95; Ru(s) 1.46 1.46 -0.20; Ru(s) 1.40 -1.24 -0.24; Ru(s) -1.26 1.45 0.05; Ru(s) -1.29 -1.29 0.06; Ru(s) 1.40 4.16 -0.23; Ru(s) -1.29 4.20 0.06"}}, "run_times": ["a search for a fragment's poses with the learned potential PET-MAD (62 atoms): 320 s on 16 vCPUs (AMD EPYC).", "a search for a step's saddles with the learned potential PET-MAD (62 atoms): 389 s on 16 vCPUs (Intel Xeon).", "rev-vdW-DF2 search for a saddle and its ends in our DFT code, with the learned potential PET-MAD choosing the steps, 2 runs (62 atoms): 192 to 350 s each on 16 vCPUs (AMD EPYC).", "rev-vdW-DF2 relaxation of a slab in our DFT code (56 atoms): 27 s on 16 vCPUs (AMD EPYC).", "rev-vdW-DF2 single point on a slab in our DFT code, with a search for lower electronic states, 3 runs (56 to 62 atoms): 19 to 218 s each on 16 vCPUs (AMD EPYC).", "r²SCAN+rVV10 single point on a slab in our DFT code, with a search for lower electronic states, 2 runs (56 to 62 atoms): 134 to 182 s each on 16 vCPUs (AMD EPYC, Intel Xeon).", "optB88-vdW single point on a slab in our DFT code, with a search for lower electronic states, 2 runs (56 to 62 atoms): 45 to 53 s each on 16 vCPUs (AMD EPYC, Intel Xeon).", "RPBE single point on a slab in our DFT code, with a search for lower electronic states, 2 runs (56 to 62 atoms): 51 to 65 s each on 16 vCPUs (Intel Xeon).", "searches for saddles and their ends with a learned potential, and not DFT (62 atoms): 12 s on one shared H100.", "rev-vdW-DF2 force constants of an adsorbate by finite differences in our DFT code (62 atoms): 331 s on 16 vCPUs (AMD EPYC)."]}